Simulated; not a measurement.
{"formula": "Na2CeNiF8", "space_group": "P-1", "property": "magnetic ground state among collinear orders", "method": {"name": "r²SCAN+U (U = 1 eV on Ce and 2.4 eV on Ni)", "program": "dft", "known_error": "On oxides and halides with a U in our tests, it told rightly whether a magnet has a net moment or is an antiferromagnet in 158 of 184, missed measured ordered moments by 0.3 μB on average, and gave an order to 10 of 11 that really have none."}, "notes": ["The moments are spins alone, and a site's is that within a sphere whose radius is about 0.4 of its atom's shortest bond.", "In our tests on five chlorides and bromides, the gap in r²SCAN with a U was up to 1.5 eV too narrow. We have tested no fluoride, whose gap may be several eV too narrow."], "caution": "Some of these results are doubtful; see the notes after them.", "structure": {"cell": {"a": 3.703, "b": 5.32, "c": 7.941, "alpha": 86.75, "beta": 89.84, "gamma": 89}, "sites": [["Na", "2i", 0.4975, 0.4606, 0.2881], ["Ce", "1a", 0, 0, 0], ["Ni", "1b", 0, 0, 0.5], ["F", "2i", 0.0079, 0.3182, 0.8192], ["F", "2i", 0.0078, 0.155, 0.2704], ["F", "2i", 0.4489, 0.7787, 0.464], ["F", "2i", 0.5005, 0.7704, 0.9532]], "relaxed_in": "r²SCAN+U (U = 1 eV on Ce and 2.4 eV on Ni)", "starting_structure": "a calculated one from the Alexandria database"}, "values": {"magnetic_order": "antiferromagnetic", "kind_of_order_is_decided_in_this_method": true, "net_moment_μB_per_formula_unit": 0.0, "site_moments_μB": {"Ni": [1.74, -1.74]}, "list_of_orders": [{"order": "the ground state's order (spins opposed in all of the Ni–Ni pairs at 3.70 Å, all at 5.32 Å and none at 7.94 Å)", "energy_meV_per_magnetic_atom": -4.5}, {"order": "spins opposed in all of the Ni–Ni pairs at 3.70 Å, all at 5.32 Å and all at 7.94 Å", "energy_meV_per_magnetic_atom": -4.5}, {"order": "spins opposed in all of the Ni–Ni pairs at 3.70 Å, none at 5.32 Å and none at 7.94 Å", "energy_meV_per_magnetic_atom": -4.5}, {"order": "spins opposed in all of the Ni–Ni pairs at 3.70 Å, none at 5.32 Å and all at 7.94 Å", "energy_meV_per_magnetic_atom": -4.4}, {"order": "parallel spins", "energy_meV_per_magnetic_atom": 0}]}, "ground_state": {"method": "r²SCAN+U", "program": "dft", "energy_above_hull_meV_per_atom": 90}, "notes_on_the_results": {"notes": ["By their coarse meshes of k-points, the list's energies can be several meV off.", "Spins are opposed in all of the Ni–Ni pairs at 3.70 Å and in all at 5.32 Å. The spins form alternating (110) layers, 3.1 Å apart.", "This is the lowest state found from 11 collinear starts. The list's distances and energies, per Ni, are from rougher runs with fewer k-points, on the structure relaxed from parallel spins. With the full k-points, and relaxed only where that promised a gain, this state lies 4.5 meV per Ni below parallel spins. Relaxing this order promised next to no gain, so its structure is the one to which the parallel start relaxed. The list leaves out further states, from −2.3 up."]}}